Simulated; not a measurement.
{"what": "Modifying a surface, as before an etch: O replaced by 2 Cl, on bare monoclinic HfO₂(-111)", "coverage": "9 exchanges in the cell, which is 6.9 per nm², or 3 for each (1×1) cell of the unreconstructed face", "series": "The coverage changes, through 1, 2, 4, 7 and 9 in the cell.", "method": "Plane-wave PAW DFT in our DFT code, with a smooth cutoff centred on 570 eV, a Γ-centred 2×2 mesh, a dipole correction, and Gaussian smearing of 0.02 eV, extrapolated to zero. Slabs and gases were relaxed in r²SCAN+rVV10. RPBE, rev-vdW-DF2 and HSE06 are single points on the r²SCAN+rVV10 structures and lattice, and of those only rev-vdW-DF2 has dispersion. The cell keeps the untreated lattice, so a modified layer can be strained. Energies have no zero-point, thermal or spin–orbit terms, and none is a barrier. Each slab's energy had a search for lower electronic states, spin-polarised ones included (a lighter one in HSE06). Each gas is the lowest of a few shapes, in each functional's own lowest spin, which needn't be the measured ground state.", "starting_surface": "Hf₃₆O₇₂, over 131.0 Å². The slab was cut from the bulk crystal, with 3 trilayers, of which the lowest is held. Its back is bare and relaxed.", "search": "Basin hopping with short anneals, on the learned potentials PET-MAD-XS and PET-MAD-S (1.6), which have no spin, tried 28,931 structures, with the added atoms on the surface, in its bonds and beneath it. From the lowest, 200 more were tried on another learned potential. The lowest structures on like materials and with other added elements were also tried here, first on a learned potential. The structure shown was missed by this coverage's own search, and made from the lowest on a material with other elements of the same groups. The surface's own atoms could move, but none was added or lost beyond the exchange, which fixes only the net composition. A structure didn't count if a molecule had come off, if two like added atoms had bonded, if one lay among the held atoms, or if it stood over 6 Å above the starting top. DFT calculated 21 of them and relaxed 16, with PET-MAD-S choosing the optimiser's steps. The lowest in this cell needn't be the real surface's form, nor one that it can reach.", "known_errors": "This surface's values haven't been checked against measurements. On elemental metals, r²SCAN+rVV10 overbound 14 measured adatoms by a mean 12% of their bonds (0.41 eV), and RPBE erred by 5%. Against nine measured enthalpies of reactions among main-group gases, the bare electronic energies were off by a mean 2% (0.16 eV) in r²SCAN+rVV10, 8% in RPBE, 5% in rev-vdW-DF2 and 2% in HSE06. Against four of tungsten's fluorides, which also lack spin–orbit coupling, r²SCAN+rVV10 overbound by a mean 7% (0.9 eV). Removal energies haven't been checked against measurements, and aren't etch rates. They can jump by several eV between coverages, with how well the hole heals. Of about 1,600 whose remaining atoms another calculation also reached, a fifth were over 10% lower with the rest in its lowest known form. RPBE's removal energies can be far below the others'. In one test each on Si, TiN and HfO₂, relaxing the slabs in RPBE at its own volume raised them by 1, 5 and 19% (up to 0.65 eV), which closed under a fifth of that difference. A second search, twice as hard and from another seed, ended over 0.05 eV a cell above or below the first in 3 of 78 plain overlayers, and in 33 of 76 rebuilt layers. Those 33 differed by a median 3% of the mean reaction energy (0.04 eV), and four by over 10%. On the same structures and one k-point, VASP differed from our DFT code by a mean 0.7% in both 173 reaction energies (0.01 eV) and 100 removal energies (0.03 eV). Lower structures can still have been missed. A rebuilt layer's shift of levels depends on the structure that its search ended in, which all the methods share. In 76 such layers a second search moved it by a mean 22% (0.24 eV) in r²SCAN+rVV10, and by up to 2 eV, with a change of sign. It moved 78 plain overlayers' shifts by a mean 4%, and seven of those by 0.05 to 0.5 eV.", "lowest_structure_in_r²SCAN+rVV10": "Back bonds broken in the cell, besides those of the atoms that were exchanged: 3. Added atoms that lie beneath a neighbour: 5. Atoms other than H, N, O, S and halogens that lie over 1.2 Å from the starting places that they best match: 2 Hf (up to 5.7 Å; 2 lifted by over 1.5 Å, and at most 4.1).", "reaction_energies_eV (negative is downhill)": [{"reaction": "O(surface) + 2 HCl(g) → 2 Cl(surface) + H₂O(g)", "mean_from_the_starting_surface": {"r²SCAN+rVV10": -0.81, "RPBE": -0.23, "rev-vdW-DF2": -0.67, "HSE06": -0.59}, "methods_on_its_sign": "they agree", "mean_from_7_to_9_in_the_cell": {"r²SCAN+rVV10": 0.28, "RPBE": 0.39, "rev-vdW-DF2": 0.27, "HSE06": 0.37}}, {"reaction": "O(surface) + Cl₂(g) → 2 Cl(surface) + 1/2 O₂(g)", "mean_from_the_starting_surface": {"r²SCAN+rVV10": -0.24, "RPBE": 0.32, "rev-vdW-DF2": 0.04, "HSE06": 0.07}, "methods_on_its_sign": "they disagree"}], "taking_off_an_atom": {"about": "The energy to take one atom of the surface into the gas, alone or with ligands from within 5 Å. PET-MAD-S ranked up to 12 unlike atoms that have enough within that reach, mostly with only their own and the nearest others, and DFT relaxed what the easiest of those left behind. That had no further search, so each value is an upper bound on its reaction's energy in this cell. A lone atom was taken from a modified site. Bonds and moves are net changes, since a like atom can drop into the hole. Only these products were tried.", "from_this_surface": [{"leaves_as": "HfCl₄(g)", "its_unpaired_electrons_in_r²SCAN+rVV10": 0, "energy_eV": {"r²SCAN+rVV10": 1.15, "RPBE": -0.61, "rev-vdW-DF2": 0.88, "HSE06": 0.26}, "methods_on_the_sign": "they disagree, though the two with dispersion agree", "bonds_cut": {"Hf–Cl": 5}, "net_bonds_gained_by_the_rest": {"Hf–Cl": 1}, "its_ligands": "It had 4 of its 4 ligands, but by the net change it left 1 of those behind, and took 1 from other atoms.", "atoms_tried": 3, "largest_move_of_the_rest_Å": 2.0, "with_the_rest_in_its_lowest_known_form": {"about": "Another calculation reached a lower structure of the remaining atoms, by taking HfCl₄ off the surface with O replaced by 2 Cl (9 in the cell), in another structure of that surface. Getting there from this one may take several hops, which weren't calculated.", "energy_eV": {"r²SCAN+rVV10": 0.99, "RPBE": -1.01, "rev-vdW-DF2": 0.7, "HSE06": 0.0}}}]}, "the_modified_layer": {"about": "All in r²SCAN+rVV10, as means over each group. For the surface's own atoms, two numbers are the values before and after the modification. Bonds are judged by distance. A back bond joins two of the starting surface's atoms, other than H and terminal groups, and counts as broken once it's 25% longer or another atom has gone into it. ICOHP (more negative for a stronger covalent bond, and not a bond energy) and the bond order ICOBI come from our DFT code's own, still provisional projection, and compare only between bonds of the same elements. Bader's charges are left out where their basins are in doubt. Löwdin's depend on the projection, and show only trends.", "added_atoms": [{"atoms": "8 Cl, bonded to 2 Hf", "height_over_those_Å": 1.36, "Bader_charge_e": -0.66, "Löwdin_charge_e": -0.24, "Cl–Hf": {"length_Å": 2.569, "range_Å": [2.44, 2.7], "ICOHP_eV": -3.5, "ICOBI": 0.52}}, {"atoms": "5 Cl, bonded to 1 Hf", "height_over_those_Å": 1.34, "Bader_charge_e": -0.59, "Löwdin_charge_e": -0.24, "Cl–Hf": {"length_Å": 2.325, "range_Å": [2.3, 2.4], "ICOHP_eV": -5.95, "ICOBI": 1.08}}, {"atoms": "5 Cl, bonded to 2 Hf, with at least one of those over 0.6 Å above it", "height_over_those_Å": 0.08, "Bader_charge_e": -0.67, "Löwdin_charge_e": -0.28, "Cl–Hf": {"length_Å": 2.621, "range_Å": [2.39, 2.91], "ICOHP_eV": -3.22, "ICOBI": 0.49}}], "lowest_and_highest_added_atom_over_the_starting_top_Å": [-2.05, 5.04], "mean_distance_to_the_nearest_like_added_atom_Å": {"Cl": 3.29}, "the_surface's_atoms": [{"atoms": "2 Hf, bonded to 1 Cl of the added atoms", "rise_Å": -0.03, "Bader_charge_e": [2.71, 2.68], "change_of_Löwdin_charge_e": -0.05, "back_bonds_an_atom": {"before": 6.5, "kept": 5.5, "lost_in_the_exchange": 1.0}, "kept_back_bonds": {"to": "O", "length_Å": [2.127, 2.105], "ICOHP_eV": [-4.53, -4.79], "ICOBI": [0.54, 0.578]}}, {"atoms": "7 Hf, bonded to 2 Cl of the added atoms", "rise_Å": -0.06, "Bader_charge_e": [2.69, 2.65], "change_of_Löwdin_charge_e": -0.13, "back_bonds_an_atom": {"before": 6.4, "kept": 4.9, "lost_in_the_exchange": 1.6}, "kept_back_bonds": {"to": "O", "length_Å": [2.167, 2.112], "ICOHP_eV": [-4.23, -4.63], "ICOBI": [0.515, 0.559]}}, {"atoms": "1 Hf, bonded to 3 Cl of the added atoms", "rise_Å": 0.1, "Bader_charge_e": [2.69, 2.65], "change_of_Löwdin_charge_e": -0.15, "back_bonds_an_atom": {"before": 6.0, "kept": 4.0, "lost_in_the_exchange": 2.0}, "kept_back_bonds": {"to": "O", "length_Å": [2.149, 2.068], "ICOHP_eV": [-4.47, -5.19], "ICOBI": [0.555, 0.649]}}, {"atoms": "2 lifted Hf, bonded to 6 Cl of the added atoms", "rise_Å": 4.05, "Bader_charge_e": [2.69, 2.45], "change_of_Löwdin_charge_e": -0.48, "back_bonds_an_atom": {"before": 6.0, "kept": 0.0, "broken": 1.5, "lost_in_the_exchange": 4.5}}], "broken_back_bonds_in_the_cell": 3}, "levels_eV": {"about": "The edges are the highest filled and lowest empty levels on the mesh, from the vacuum over the top face. The whole slab's are often states of its untreated back, so the upper half's take only levels with a third or more of their weight above about the starting slab's middle, and can jump by 1 eV or more as a level crosses that share. They are a thin slab's, which may be surface states, and aren't the bulk's ionisation energy or electron affinity.", "edges": {"r²SCAN+rVV10": {"before": {"whole_slab": [-6.84, -2.36], "upper_half": [-6.84, -2.36]}, "after": {"whole_slab": [-7.99, -4.11], "upper_half": [-7.99, -4.11]}}, "HSE06": {"before": {"whole_slab": [-7.53, -1.91], "upper_half": [-7.53, -1.91]}, "after": {"whole_slab": [-8.6, -3.76], "upper_half": [-8.6, -3.76]}}}, "rise_of_the_vacuum_level_over_the_held_atoms'_potential": {"r²SCAN+rVV10": 1.46, "RPBE": 1.5, "rev-vdW-DF2": 1.32, "HSE06": 1.55}}, "other_structures": {"others_that_r²SCAN+rVV10_relaxed_to_within_0.01_to_0.2_eV_a_cell": 6, "some_with_other_sites_or_bonds (which needn't be the next lowest)": [{"r²SCAN+rVV10_energy_above_this_one_eV_a_cell": 0.02, "added_atoms": "7 Cl bonded to 1 Hf; 6 Cl bonded to 2 Hf; 5 Cl bonded to 2 Hf, with at least one of those over 0.6 Å above it. Broken bonds of the surface's own: 3."}, {"r²SCAN+rVV10_energy_above_this_one_eV_a_cell": 0.07, "added_atoms": "7 Cl bonded to 2 Hf; 5 Cl bonded to 1 Hf; 5 Cl bonded to 2 Hf, with at least one of those over 0.6 Å above it; 1 Cl bonded to 1 Hf, with at least one of those over 0.6 Å above it. Broken bonds of the surface's own: 3."}]}, "structure": {"about": "Relaxed in r²SCAN+rVV10, in Cartesian Å, and without its 43 deepest atoms.", "cell": [[11.87, 0.0, 0.0], [-4.945, 11.033, 0.0], [0.0, 0.0, 28.0]], "added": ["Cl 4.44 9.52 15.81", "Cl 9.23 2.25 15.52", "Cl 1.81 7.48 14.72", "Cl 6.58 0.06 14.54", "Cl 6.16 3.49 14.14", "Cl 4.88 7.89 12.82", "Cl 9.42 0.11 12.69", "Cl 9.10 3.58 12.26", "Cl 1.63 9.17 11.76", "Cl 0.40 6.16 11.64", "Cl 6.58 1.32 11.48", "Cl 0.39 2.76 11.38", "Cl 6.99 6.31 11.35", "Cl 3.66 5.46 11.12", "Cl -1.86 8.88 11.02", "Cl 3.29 1.56 10.91", "Cl 6.04 3.77 9.61", "Cl 0.29 10.54 8.73"], "others": ["Hf 3.17 9.16 13.92", "Hf 7.88 2.03 13.67", "O 4.03 9.07 10.17", "O -2.31 5.36 10.16", "O 9.58 1.61 9.99", "Hf 5.05 7.32 9.97", "O 6.40 8.86 9.83", "Hf -1.32 3.52 9.81", "O 0.26 0.18 9.79", "Hf 5.21 10.66 9.62", "Hf -1.07 6.84 9.57", "Hf 1.81 5.61 9.41", "Hf 7.69 1.89 9.36", "Hf -3.63 9.48 9.34", "Hf 2.23 9.00 9.27", "Hf 1.60 1.75 9.21", "O 0.82 7.56 9.18", "O -0.09 5.01 9.16", "Hf 7.82 5.50 9.14", "O 3.11 11.00 8.85", "O 2.26 3.74 8.85", "O -3.09 7.44 8.84", "O 3.29 7.15 8.75", "O 8.72 3.58 8.65", "O -2.55 10.99 8.54", "O 6.07 6.48 8.43", "O -0.28 2.49 8.38", "O 5.22 10.30 7.65", "O -1.13 6.63 7.54", "O 4.40 2.76 7.54", "O 7.23 1.89 7.30", "O -4.00 9.27 7.26", "O 1.67 5.67 7.23", "O 2.39 9.16 7.14", "O 8.05 5.54 7.06", "O 1.77 1.87 7.01", "Hf 2.85 3.76 6.82", "Hf 8.39 0.08 6.73", "Hf -2.80 7.50 6.71", "O -1.54 9.08 6.61", "O 4.09 5.39 6.60", "O 9.62 1.68 6.55", "Hf 2.93 7.17 6.49", "Hf -2.67 10.94 6.47", "Hf 8.52 3.50 6.46", "Hf -0.27 2.27 6.31", "Hf 5.98 5.96 6.31", "O -1.40 4.10 6.30", "O 4.89 7.80 6.28", "Hf 0.37 9.60 6.21", "Hf 5.42 2.05 6.08", "O 4.22 0.39 6.07", "Hf -0.10 5.69 6.05", "Hf 6.16 9.39 6.03", "O 6.52 3.97 5.76", "O 0.23 0.28 5.73"]}, "run_times": ["r²SCAN+rVV10 relaxation of the starting surface in our DFT code, with other functionals' single points (108 atoms): 774 s on 16 vCPUs (AMD EPYC).", "r²SCAN+rVV10 relaxations of a gas in our DFT code, with other functionals' single points, 5 runs (2 to 5 atoms): 93 to 800 s each on 8 vCPUs (AMD EPYC).", "relaxations with the treatment undone, on the learned potential PET-MAD-S (1.6): 139 s on 16 vCPUs (AMD EPYC 9755).", "HSE06 single points in our DFT code, from r²SCAN+rVV10's states (108 atoms): 64 s on one H200.", "basin hopping on the learned potentials PET-MAD-XS and PET-MAD-S (1.6), 2 runs (117 atoms): 5,231 to 5,971 s each on 16 vCPUs (AMD EPYC).", "random changes to structures, with no calculation: 6 s on 4 vCPUs (AMD EPYC).", "relaxations with a learned potential, and not DFT, 4 runs (117 atoms): 2 to 36 s each on one shared H100.", "r²SCAN+rVV10 relaxations of a coverage's candidates in our DFT code, with other functionals' single points, 2 runs (117 atoms): 1,704 to 5,966 s each on 16 vCPUs (AMD EPYC, AMD EPYC 9755).", "r²SCAN+rVV10 relaxations of the surfaces that products leave behind, in our DFT code, with other functionals' single points (112 atoms): 1,939 s on 16 vCPUs (AMD EPYC 9755).", "HSE06 single points in our DFT code, from r²SCAN+rVV10's states (117 atoms): 120 s on one H100."]}